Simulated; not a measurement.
{"formula": "Co2Ga2Sn", "space_group": "P-3m1", "property": "relaxed structure and formation energy", "method": {"name": "r²SCAN", "program": "dft", "known_error": "On magnetic metals in our tests, it missed measured formation enthalpies by 0.08 eV per atom and volumes by 2% on average. Its competing phases and elements may have used one too. Put on one zero, their energies agreed within 0.13 meV per atom in nine of ten, but about one magnetic run in fifty ended in another state."}, "notes": ["A learned potential took the relaxation's first steps, and DFT finished it. No distortion of lower symmetry was looked for, except any that an order of spins or orbitals brings, so the crystal may be unstable against one.", "The values with spin–orbit coupling rest on a further run, with no atom moved and the spins started along c. All the others leave it out.", "The hull is built from a list of measured and predicted phases of these elements, in the same method. Most of those were relaxed by a learned potential and then loosely by DFT, which in a few left the potential's cell as it was.", "In our tests the cohesive energies of 22 transition metals missed by 0.4 eV per atom on average, and a compound carries its elements' errors in proportion.", "The states at the Fermi level are averaged over about 0.1 eV.", "Our list of phases has no other structure of this formula, so none was compared.", "r²SCAN puts the magnetic metals Cr, Fe and Co too low in energy beside many of their compounds, so one that has been made can seem unstable, most of all where that element is among its competing phases. In our tests, the formation energies of CoSb, Co₂P, Zr₂Co, HfCo₂, FeGe, FeSi and Cr₃Si lay about 0.1 to 0.2 eV per atom above measured ones, but those of Pt's alloys with Cr or Fe (CrPt₃, FePt, FePt₃ and Fe₃Pt) lay about as far below. r²SCAN puts grey tin, the reference for Sn, about 0.1 eV per atom too far below white tin, the metal (against the real difference in Mehl et al., arXiv:2010.07168). So a metal's formation energy can be about 0.1 eV too high for each Sn atom, as our fit to measured intermetallics also finds, with a wide scatter. That changes its energy above the hull only where elemental Sn is a competing phase.", "r²SCAN can give a metal moments that are too large, or that the real one lacks, and can choose the wrong order."], "caution": "Some of these results are doubtful; see the notes after them.", "values": {"formation_energy_eV_per_atom": -0.025, "energy_above_hull_meV_per_atom": 126, "cohesive_energy_eV_per_atom": 3.7, "band_gap_eV": 0.0, "states_at_fermi_level_per_eV_per_atom": 0.55, "unenhanced_sommerfeld_coefficient_mJ_per_K2_per_mol_of_atoms": 1.3, "density_g_per_cm3": 8.39, "volume_Å3_per_atom": 14.89, "magnetic_order": "antiferromagnetic", "kind_of_order_is_decided_in_this_method": true, "net_moment_μB_per_formula_unit": 0.0, "formation_energy_with_spin_orbit_eV_per_atom": -0.025, "band_gap_with_spin_orbit_eV": 0.0, "states_at_fermi_level_with_spin_orbit_per_eV_per_atom": 0.56, "dimensions_of_bonding": 3, "is_polar": false, "nearest_neighbours_Å": {"Co–Ga": 2.39, "Co–Sn": 2.52}, "neighbours": {"Co": "5 Ga (1 at 2.39, 1 at 2.49 and 3 at 2.66 Å), 3 Sn at 2.52 Å and 3 Co at 2.80 Å", "Ga": "5 Co (1 at 2.39, 1 at 2.49 and 3 at 2.66 Å), 3 Ga at 2.75 Å and 3 Sn at 3.01 Å", "Sn": "6 Co at 2.52 Å and 6 Ga at 3.01 Å"}, "lowest_mixture_of_other_formulas": [{"formula": "CoGa", "space_group": "Pm-3m", "share_of_atoms": 0.8, "formation_energy_eV_per_atom": -0.189, "structure_is_from": "the Materials Project"}, {"formula": "Sn", "share_of_atoms": 0.2}], "energy_above_that_mixture_meV_per_atom": 126}, "structure": {"cell": {"a": 4.2, "c": 4.875}, "sites": [["Co", "2d", "1/3", "2/3", 0.143], ["Ga", "2d", "1/3", "2/3", 0.6332], ["Sn", "1a", 0, 0, 0]], "relaxed_in": "r²SCAN", "before_relaxation": {"source": "a guess, made by putting other elements into a known structure and scaling its cell", "space_group": "P-3m1", "cell": {"a": 4.149, "c": 5.143}, "sites": [["Co", "2d", "1/3", "2/3", 0.1367], ["Ga", "2d", "1/3", "2/3", 0.6335], ["Sn", "1a", 0, 0, 0]]}}, "notes_on_the_results": {"notes": ["The formation energy is relative to ferromagnetic fcc Co (lower in r²SCAN than its usual form), α-Ga and grey Sn.", "In its magnetic order, a distortion strains the crystal by up to 0.4% and shifts atoms by up to 0.01 Å, which is averaged out in the structure that is given."]}, "run_times": {"relaxation_and_ground_state": ["The learned potential PET-OMat, first guess at the structure, which DFT may not use (5 atoms): 7 s on 4 vCPUs (AMD EPYC).", "r²SCAN single point, 14 runs: from 6 s (5 atoms, 144 k-points, spin-polarised) to 22 s (5 atoms, 1,152 k-points, spin-polarised) on 4 vCPUs (AMD EPYC), summing to 3.5 min.", "r²SCAN single point, 7 runs (10 atoms, spin-polarised): from 11 s (432 k-points, light settings) to 19 s (576 k-points) on 16 vCPUs (AMD EPYC), summing to 1.7 min.", "r²SCAN relaxation, 3 runs (spin-polarised): from 10 s (5 atoms, 486 k-points, 6 steps) to 22 s (10 atoms, 252 k-points, 5 steps) on 16 vCPUs (AMD EPYC), summing to 43 s.", "r²SCAN relaxation, 2 runs (5 atoms, 486 k-points, spin-polarised, 5 steps): 19 to 20 s each on 4 vCPUs (AMD EPYC).", "r²SCAN single point with band energies (10 atoms, 576 k-points, bands at 411 k-points, spin-polarised): 41 s on 16 vCPUs (AMD EPYC).", "r²SCAN single point with density of states (10 atoms, 120 k-points, 960-point k-mesh for the density of states, spin-polarised): 17 s on 16 vCPUs (AMD EPYC).", "r²SCAN+SOC single point with density of states (10 atoms, 120 k-points, 960-point k-mesh for the density of states): 3.2 min on 16 vCPUs (AMD EPYC).", "Together these used 2.0 vCPU-hours."]}}